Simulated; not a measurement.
{"formula": "Y3Te2S", "space_group": "I4/mmm", "property": "electric field gradients and quadrupole couplings", "method": {"name": "r²SCAN+rVV10", "program": "dft", "known_error": "In our tests on 74 crystals, 83 quadrupole couplings of various elements lay typically 10% from the measured ones, and within 25% four times in five, though small ones can be far off."}, "notes": ["The gradients are for atoms at rest. Vzz is the tensor's principal value of largest size. A coupling is the size of eQVzz/h, for the isotope's tabulated quadrupole moment Q (Stone, IAEA, INDC(NDS)-0833, 2021). A site's number counts its element's sites in the structure's order.", "Spin–orbit coupling is left out, which can move the gradients at and beside Te. In our tests it moved some heavy elements' by next to nothing, and Bi's in Bi₂Se₃ by over half."], "caution": "Some of these results are doubtful; see the notes after them.", "values": {"sites": {"Y1": {"Vzz_1e21_V_per_m2": -2.42, "asymmetry": 0.0}, "Y2": {"Vzz_1e21_V_per_m2": 1.68, "asymmetry": 0.0}, "Te": {"Vzz_1e21_V_per_m2": 10.3, "asymmetry": 0.0}, "S": {"Vzz_1e21_V_per_m2": -4.84, "asymmetry": 0.0, "Vzz_axis": "along c (towards a neighbouring Y)", "isotope": "33S", "quadrupole_coupling_size_MHz": 8.13, "highest_NQR_line_MHz": 4.06}}}, "structure": {"cell": {"a": 4.156, "c": 18.41}, "sites": [["Y", "2a", 0, 0, 0], ["Y", "4e", 0, 0, 0.3589], ["Te", "4e", 0, 0, 0.1741], ["S", "2b", 0, 0, 0.5]], "relaxed_in": "r²SCAN+rVV10", "starting_structure": "a calculated one from the Alexandria database"}, "ground_state": {"method": "r²SCAN+rVV10", "program": "dft", "energy_above_hull_meV_per_atom": 94, "magnetic_order": "none"}, "notes_on_the_results": {"notes": ["By Löwdin's projections, S's p orbital along the axis of Vzz holds 1.58 electrons, and the two across it 1.55 each on average. These counts move charge from anions to cations, so they compare only between sites with like neighbours, and to about 0.03 electron. In our tests an imbalance of under 0.2 electron followed the gradient poorly.", "At Y1, Y2 and Te, a coarser mesh of k-points may change the gradient by up to a quarter, or by 0.04 × 10²¹ V/m² where it is small."]}, "run_times": {"this_property": ["r²SCAN+rVV10 single point with electric field gradients (6 atoms, 2,352 k-points): 15 s on 16 vCPUs (Intel Xeon).", "r²SCAN+rVV10 single point with electric field gradients (6 atoms, 1,125 k-points): 23 s on 4 vCPUs (Intel Xeon).", "r²SCAN+rVV10 single point (6 atoms, 576 k-points): 23 s on 4 vCPUs (Intel Xeon).", "Together these used 7.1 vCPU-minutes."]}}